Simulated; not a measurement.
{"series": "Au through openings in monolayer 1H-WSe₂", "what_changes": "the opening", "about": "These values are gathered from the members' own records, and the series may have further members that aren't given here. A pair of members is compared in the methods that have both. The methods disagree on it if two put it in opposite orders, each by more than any stated margin, and it's otherwise too close to tell if one is within that margin. Signs are counted likewise. A percentage is null where the mean size is within the margin. Agreement between methods doesn't show that they're right.", "quantities": [{"quantity": "the barrier for one neutral atom to pass through, from where it lands on the upper face (0 where it falls into the opening; a low one can hide a deep trap, as it leaves out the energy to get away), in eV", "methods_and_checks": ["Plane-wave PAW DFT in our DFT code, on a neutral, free-standing sheet. r²SCAN+rVV10 (in TaS₂ and NbS₂, rev-vdW-DF2) relaxed the minima and paths, which the learned potential PET-MAD-S 1.6 proposed, and the other functionals are single points at its structures. The barriers are unchecked, as we found no measured one for a metal's passage through a known opening. Against related measurements, mostly on supported sheets or bulk crystals, r²SCAN+rVV10 missed two of our marks. Taking a top under the free atom's energy plus 0.3 eV as passable, it gave 4 of 5 reported outcomes (3 of them inferred with DFT's help), but not the only one that was blocked, Au at bilayer silica. For K on graphene it gave a binding 46% (0.46 eV) stronger, and a height just over 7% lower, than those on graphite, against marks of 25% and 7%. It met our marks on 6 bond lengths in graphene's holes (1.2% off on average; 4 are EXAFS fits of N-doped carbon powders) and on adatoms' sites and magnetism (5 of 6 right, but not Co's site). The search can miss a lower path or minimum. A second one, with other random starts and twice the effort, moved 5 of 58 random cases' barriers by over 0.1 eV: one down by 0.4 eV (53%), and four up by 8 to 14%. Another learned potential led DFT to a barrier over 0.1 eV lower in 2 of 27 (by 4 to 5%), and to such a deeper minimum in 1 of 28 (by 7% of its binding). Cells about twice as large moved 10 barriers by 0.05 eV on average (1.5% of their mean, but 45% of the smallest), and their binding energies by up to 7%, though the cases that depend most on the k-mesh weren't among them. In 4 cases VASP, on the same structures, differed by up to 0.02 eV in the barrier (at most 8%) and up to 0.13 eV in the binding energy (29% of that one)."], "members": [{"member": "O in place of one Se of the upper face", "r²SCAN+rVV10": 4.07, "HSE06+rVV10": 3.88, "rev-vdW-DF2": 4.27, "RPBE": 4.86}, {"member": "no defect", "r²SCAN+rVV10": 4.33, "HSE06+rVV10": 4.18, "rev-vdW-DF2": 4.55, "RPBE": 5.22}, {"member": "one Se vacancy in the upper face", "r²SCAN+rVV10": 5.67, "HSE06+rVV10": 5.89, "rev-vdW-DF2": 5.44, "RPBE": 5.35}, {"member": "one W vacancy", "note": "On the way from below the atom meets a trap, out of which it has to climb about 0.3 eV in r²SCAN+rVV10, more than the barrier from that side. A negative barrier means that those single points put the top's structure under the landing's, so that they show no barrier at that structure. In r²SCAN+rVV10 the opening holds the atom 3.0 eV more tightly than the perfect sheet does, so getting away costs more than passing.", "r²SCAN+rVV10": 0.01, "HSE06+rVV10": 0.02, "rev-vdW-DF2": -0.03, "RPBE": 0.0}, {"member": "two Se vacancies, one in each face and as close as they can be", "r²SCAN+rVV10": 2.31, "HSE06+rVV10": 2.37, "rev-vdW-DF2": 2.34, "RPBE": 2.55}, {"member": "two neighbouring Se vacancies in the upper face", "r²SCAN+rVV10": 4.58, "HSE06+rVV10": 4.76, "rev-vdW-DF2": 4.45, "RPBE": 4.4}, {"member": "a vacancy of one W and three of its Se neighbours (cut from the upper face)", "note": "From below the atom can stop at a height of -2.0 Å, but a way that never rises more than 0.1 eV above that leads on to a minimum that is 0.20 eV lower, in r²SCAN+rVV10 on the coarser k-mesh. So that minimum is taken as the landing. In r²SCAN+rVV10 the opening holds the atom 2.6 eV more tightly than the perfect sheet does, so getting away costs more than passing.", "r²SCAN+rVV10": 0.21, "HSE06+rVV10": 0.19, "rev-vdW-DF2": 0.2, "RPBE": 0.2}, {"member": "two neighbouring empty Se columns", "note": "In r²SCAN+rVV10 the opening holds the atom 2.5 eV more tightly than the perfect sheet does, so getting away costs more than passing.", "r²SCAN+rVV10": 1.11, "HSE06+rVV10": 1.0, "rev-vdW-DF2": 1.29, "RPBE": 1.61}, {"member": "a vacancy of one W and all its six Se neighbours", "note": "From above the atom relaxes as far as it does from below, so no barrier was found on the way in. What holds it back is the depth of its minimum. In r²SCAN+rVV10 the opening holds the atom 4.6 eV more tightly than the perfect sheet does, so getting away costs more than passing. ", "r²SCAN+rVV10": 0.0}], "agreement": {"margin": 0.1, "all methods": {"on_each_member's_sign": {"agree": 7, "disagree": 0, "too_close_to_tell": 1}, "on_each_pair's_order": {"agree": 26, "disagree": 2}}, "HSE06+rVV10 against r²SCAN+rVV10": {"on_each_member's_sign": {"agree": 7, "disagree": 0, "too_close_to_tell": 1}, "on_each_pair's_order": {"agree": 28, "disagree": 0}, "mean_difference": 0.0, "mean_absolute_difference_as_percent_of_the_mean_size": 4.2, "mean_absolute_difference_in_changes_between_members_as_percent_of_their_mean_size": 6.9}, "rev-vdW-DF2 against r²SCAN+rVV10": {"on_each_member's_sign": {"agree": 7, "disagree": 0, "too_close_to_tell": 1}, "on_each_pair's_order": {"agree": 27, "disagree": 0, "too_close_to_tell": 1}, "mean_difference": 0.0275, "mean_absolute_difference_as_percent_of_the_mean_size": 4.7, "mean_absolute_difference_in_changes_between_members_as_percent_of_their_mean_size": 7.5}, "RPBE against r²SCAN+rVV10": {"on_each_member's_sign": {"agree": 7, "disagree": 0, "too_close_to_tell": 1}, "on_each_pair's_order": {"agree": 26, "disagree": 2}, "mean_difference": 0.237, "mean_absolute_difference_as_percent_of_the_mean_size": 13.2, "mean_absolute_difference_in_changes_between_members_as_percent_of_their_mean_size": 20.7}}}, {"quantity": "the atom's binding energy in the deepest minimum that was found at the opening with the sheet's atoms in their places, from the free atom (positive where it binds), in eV", "methods_and_checks": ["Plane-wave PAW DFT in our DFT code, on a neutral, free-standing sheet. r²SCAN+rVV10 (in TaS₂ and NbS₂, rev-vdW-DF2) relaxed the minima and paths, which the learned potential PET-MAD-S 1.6 proposed, and the other functionals are single points at its structures. The barriers are unchecked, as we found no measured one for a metal's passage through a known opening. Against related measurements, mostly on supported sheets or bulk crystals, r²SCAN+rVV10 missed two of our marks. Taking a top under the free atom's energy plus 0.3 eV as passable, it gave 4 of 5 reported outcomes (3 of them inferred with DFT's help), but not the only one that was blocked, Au at bilayer silica. For K on graphene it gave a binding 46% (0.46 eV) stronger, and a height just over 7% lower, than those on graphite, against marks of 25% and 7%. It met our marks on 6 bond lengths in graphene's holes (1.2% off on average; 4 are EXAFS fits of N-doped carbon powders) and on adatoms' sites and magnetism (5 of 6 right, but not Co's site). The search can miss a lower path or minimum. A second one, with other random starts and twice the effort, moved 5 of 58 random cases' barriers by over 0.1 eV: one down by 0.4 eV (53%), and four up by 8 to 14%. Another learned potential led DFT to a barrier over 0.1 eV lower in 2 of 27 (by 4 to 5%), and to such a deeper minimum in 1 of 28 (by 7% of its binding). Cells about twice as large moved 10 barriers by 0.05 eV on average (1.5% of their mean, but 45% of the smallest), and their binding energies by up to 7%, though the cases that depend most on the k-mesh weren't among them. In 4 cases VASP, on the same structures, differed by up to 0.02 eV in the barrier (at most 8%) and up to 0.13 eV in the binding energy (29% of that one)."], "members": [{"member": "O in place of one Se of the upper face", "r²SCAN+rVV10": 0.94, "HSE06+rVV10": 0.77, "rev-vdW-DF2": 0.82, "RPBE": 0.27}, {"member": "no defect", "r²SCAN+rVV10": 0.95, "HSE06+rVV10": 0.81, "rev-vdW-DF2": 0.86, "RPBE": 0.25}, {"member": "one Se vacancy in the upper face", "r²SCAN+rVV10": 3.2, "HSE06+rVV10": 3.17, "rev-vdW-DF2": 2.82, "RPBE": 1.79}, {"member": "one W vacancy", "r²SCAN+rVV10": 3.9, "HSE06+rVV10": 4.14, "rev-vdW-DF2": 3.22, "RPBE": 2.11}, {"member": "two Se vacancies, one in each face and as close as they can be", "r²SCAN+rVV10": 2.87, "HSE06+rVV10": 2.84, "rev-vdW-DF2": 2.5, "RPBE": 1.55}, {"member": "two neighbouring Se vacancies in the upper face", "r²SCAN+rVV10": 3.35, "HSE06+rVV10": 3.31, "rev-vdW-DF2": 3.0, "RPBE": 1.97}, {"member": "a vacancy of one W and three of its Se neighbours (cut from the upper face)", "r²SCAN+rVV10": 3.52, "HSE06+rVV10": 3.46, "rev-vdW-DF2": 3.21, "RPBE": 2.34}, {"member": "two neighbouring empty Se columns", "r²SCAN+rVV10": 3.41, "HSE06+rVV10": 3.41, "rev-vdW-DF2": 2.99, "RPBE": 2.02}, {"member": "a vacancy of one W and all its six Se neighbours", "r²SCAN+rVV10": 5.53, "HSE06+rVV10": 5.24, "rev-vdW-DF2": 5.04, "RPBE": 4.31}], "agreement": {"margin": 0.1, "all methods": {"on_each_member's_sign": {"agree": 9, "disagree": 0}, "on_each_pair's_order": {"agree": 31, "disagree": 1, "too_close_to_tell": 4}}, "HSE06+rVV10 against r²SCAN+rVV10": {"on_each_member's_sign": {"agree": 9, "disagree": 0}, "on_each_pair's_order": {"agree": 33, "disagree": 0, "too_close_to_tell": 3}, "mean_difference": -0.0578, "mean_absolute_difference_as_percent_of_the_mean_size": 3.6, "mean_absolute_difference_in_changes_between_members_as_percent_of_their_mean_size": 10.0}, "rev-vdW-DF2 against r²SCAN+rVV10": {"on_each_member's_sign": {"agree": 9, "disagree": 0}, "on_each_pair's_order": {"agree": 33, "disagree": 0, "too_close_to_tell": 3}, "mean_difference": -0.357, "mean_absolute_difference_as_percent_of_the_mean_size": 11.6, "mean_absolute_difference_in_changes_between_members_as_percent_of_their_mean_size": 13.0}, "RPBE against r²SCAN+rVV10": {"on_each_member's_sign": {"agree": 9, "disagree": 0}, "on_each_pair's_order": {"agree": 32, "disagree": 1, "too_close_to_tell": 3}, "mean_difference": -1.23, "mean_absolute_difference_as_percent_of_the_mean_size": 40.0, "mean_absolute_difference_in_changes_between_members_as_percent_of_their_mean_size": 25.0}}}]}